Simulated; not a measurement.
{"formula": "CsMn4Cl9", "space_group": "I4_1/a", "property": "lattice thermal conductivity", "of": {"temperature_K": 300}, "method": {"name": "the phonons' Boltzmann equation with three-phonon, four-phonon and isotope scattering but none by spins, and wave-like tunnelling between branches, on forces from r²SCAN+U+rVV10", "program": "The DFT code, phono3py 4.13 and FourPhonon 1.3, with our own scripts for the force constants", "known_error": "In our test of r²SCAN near 300 K on 7 crystals with such strongly damped phonons, it was typically a factor of 1.4 from the measured value, and mostly too low. None of those was a metal or a magnet, or held hydrogen."}, "notes": ["The crystal is taken as perfectly ordered, and any mixing of its elements on one kind of site, as in a solid solution, would usually lower the conductivity, and greatly if their masses differ widely.", "The conductivity is a mean over directions, for the perfect lattice as it is at 0 K, whether or not that survives to this temperature.", "The force constants were fitted to the forces in 26 randomly displaced supercells, with Born charges found by perturbation theory with PBEsol+U, on the crystal as relaxed in that, with a U of 3.9 eV on Mn.", "The strongest bonds set the cubic forces' share, which says little of a loosely held atom.", "The carriers' medians are weighted by the heat that each mode carries, and that of the free path needn't be the product of the other two. These medians follow whichever modes still carry the heat, so more scattering can raise them.", "Branches are counted from the lowest at each wavevector.", "The phonons' mesh has 250 wavevectors, and a listed mode's share of the heat is that of all its equivalent wavevectors together. The modes nearest Γ also stand for the longer waves that the mesh misses, so their shares, and those of the lowest frequencies, depend on the mesh.", "Tunnelling between branches is in the conductivity, and is left out of the shares of the heat and of the medians.", "An element's sites are numbered in the order in which the structure lists them.", "The heat capacity and the diffusivity too are the vibrations' alone.", "Wavevectors q are in the reciprocal axes of the conventional cell.", "The remaining notes are on the crystal's structure and ground state.", "In our tests on five chlorides and bromides, the gap in r²SCAN with a U was up to 1.5 eV too narrow.", "r²SCAN+U+rVV10 can choose the wrong magnetic order, or give one to a crystal that really has none."], "caution": "Some of these results are doubtful; see the notes after them.", "values": {"conductivity_W_per_m_K": 0.74, "conductivity_by_axis_W_per_m_K": {"a": 0.74, "b": 0.74, "c": 0.75}, "isotopically_pure_conductivity_W_per_m_K": 0.75, "conductivity_in_100_nm_grains_W_per_m_K": 0.64, "frequency_below_which_heat_is_carried_in_100_nm_grains_cm-1": {"50%": 29, "90%": 95}, "percent_of_heat_by_the_lowest_three_branches_in_100_nm_grains": 77, "lattice_thermal_diffusivity_mm2_per_s": 0.47, "isochoric_heat_capacity_MJ_per_m3_K": 1.59, "heat_carriers": {"median_free_path_nm": 20, "median_speed_km_per_s": 1.9, "median_lifetime_ps": 9.2, "percent_of_heat_capacity_that_carries_half_the_heat": 0.39}, "frequency_below_which_heat_is_carried_cm-1": {"50%": 27, "90%": 73}, "percent_of_heat_by_frequency_cm-1": {"0 to 20": 33, "20 to 40": 48, "40 to 60": 6, "60 to 80": 4, "80 to 100": 2, "100 to 120": 2, "120 to 140": 1, "over 140": 5}, "percent_of_heat_by_branch": {"1": 26, "2": 32, "3": 25, "4": 1, "5": 0, "6": 1, "7 to 84": 16}, "modes_that_carry_the_most_heat": [{"branch": 3, "at": "q = (1/5, 0, 0)", "equivalent_wavevectors": 4, "frequency_cm-1": 19, "speed_km_per_s": 3.3, "lifetime_ps": 18, "percent_of_heat": 6.5}, {"branch": 3, "at": "q = (1/5, 0, 1/5)", "equivalent_wavevectors": 8, "frequency_cm-1": 30, "speed_km_per_s": 3.2, "lifetime_ps": 9.9, "percent_of_heat": 6.2}, {"branch": 2, "at": "q = (1/5, 0, 0)", "equivalent_wavevectors": 4, "frequency_cm-1": 12, "speed_km_per_s": 2.1, "lifetime_ps": 34, "percent_of_heat": 5.1}, {"branch": 2, "at": "q = (1/5, 0, 1/5)", "equivalent_wavevectors": 8, "frequency_cm-1": 18, "speed_km_per_s": 2.0, "lifetime_ps": 15, "percent_of_heat": 3.7}, {"branch": 3, "at": "q = (1/5, 1/5, 1/5)", "equivalent_wavevectors": 8, "frequency_cm-1": 35, "speed_km_per_s": 2.9, "lifetime_ps": 6.9, "percent_of_heat": 3.1}, {"branch": 1, "at": "q = (1/5, 0, 0)", "equivalent_wavevectors": 4, "frequency_cm-1": 11, "speed_km_per_s": 2.0, "lifetime_ps": 24, "percent_of_heat": 3.1}, {"branch": 1, "at": "q = (1/5, 0, 1/5)", "equivalent_wavevectors": 8, "frequency_cm-1": 15, "speed_km_per_s": 1.7, "lifetime_ps": 17, "percent_of_heat": 3.0}, {"branch": 3, "at": "q = (0, 0, 1/5)", "equivalent_wavevectors": 2, "frequency_cm-1": 20, "speed_km_per_s": 3.1, "lifetime_ps": 15, "percent_of_heat": 2.9}], "heat_capacity_weighted_anharmonic_linewidth_percent_of_frequency": 5.2, "cubic_forces_at_classical_thermal_displacements_percent_of_harmonic": 24, "four_phonon_percent_of_heat_carrying_phonons_scattering": 11, "tunnelling_percent_of_conductivity": 33}, "structure": {"origin_choice": 2, "cell": {"a": 11.589, "c": 10.295}, "sites": [["Cs", "4a", 0, 0.25, 0.125], ["Mn", "16f", 0.1039, 0.0431, 0.6319], ["Cl", "4b", 0, 0.25, 0.625], ["Cl", "16f", 0.0971, 0.0428, 0.3808], ["Cl", "16f", 0.1022, 0.051, 0.8706]], "relaxed_in": "r²SCAN+U+rVV10 (U = 1.7 eV on Mn)", "starting_structure": "a calculated one from the Materials Project"}, "ground_state": {"method": "r²SCAN+U+rVV10", "program": "dft", "energy_above_hull_meV_per_atom": 0, "magnetic_order": "antiferromagnetic"}, "notes_on_the_results": {"notes": ["The forces are those of the antiferromagnetic state that was calculated, at 0 K. Its spins then have less symmetry than the crystal, so the fit averages the force constants over their domains, and misses the harmonic forces by 0.4%. Heat that the spins carry is left out, and so is their scattering of phonons. That scattering would lower the lattice's part, above all where the spins are disordered. In our test at 300 K, MnF₂, MnO and MnTe, and NiO and Fe₂O₃ with a U, came out at 0.7 to 1.4 times their measured conductivities, but Cr₂O₃ at 3.4 times.", "The conductivity would be 8% higher without four-phonon scattering, and unchanged in the relaxation-time approximation.", "Our own correction for the longest sound waves, which phono3py's mesh samples poorly, gives 12% of the conductivity.", "The grains' walls are taken to scatter every phonon. The conductivity in grains includes 0.25 W/(m K) of tunnelling, which was calculated again with the walls' scattering added to the modes' widths.", "Tunnelling isn't calculated again for the mean values without four-phonon scattering and with one isotope of each element, but is held at 0.25 W/(m K).", "By the fitted force constants, the lowest optical mode at Γ is 44 cm⁻¹, moving the atoms mostly along c, with 94% of its kinetic energy on Cs; and the lowest mode of the waves that double the cell, at q = (1/2, 0, 1/2), is 31 cm⁻¹, with 49% of its kinetic energy on Cl (21% on Cl2 and 21% on Cl3), 34% on Mn and 17% on Cs. Under 40 cm⁻¹ the fit can be off by tens of cm⁻¹, and can hide a weak instability. A mode can be low because its atoms are heavy, so these shares needn't show which atom is held most loosely.", "At 300 K its phonons are strongly damped. Heat then also shifts their frequencies, which is left out, and can change the value by a third or more.", "A separate calculation of its harmonic spectrum, by frozen waves, found no imaginary mode at its own wavevectors."]}, "run_times": {"this_property": ["Drawing of randomly displaced supercells: 3 s on 4 vCPUs (AMD EPYC).", "r²SCAN+U+rVV10 single point, 30 runs (spin-polarised): from 54 s (168 atoms, 2 k-points) to 4.5 min (280 atoms, 2 k-points) on 16 vCPUs (AMD EPYC), summing to 62 min.", "PBEsol+U single point, 2 runs (56 atoms, spin-polarised): 14 s (8 k-points) and 32 s (36 k-points) on 16 vCPUs (AMD EPYC).", "PBEsol+U relaxation (56 atoms, 8 k-points, spin-polarised, 5 steps): 32 s on 16 vCPUs (AMD EPYC).", "PBEsol+U single point with band energies, 2 runs (56 atoms, 36 k-points, spin-polarised): 59 s (bands at 19 k-points) and 2.4 min (bands at 52 k-points) on 16 vCPUs (AMD EPYC).", "PBEsol+U DFPT permittivity and Born charges with their ground state (56 atoms, 8 k-points, further k-points of its own for the field's response, spin-polarised): 2.6 min on 16 vCPUs (AMD EPYC).", "phono3py and FourPhonon, phonon Boltzmann transport with three-phonon scattering and randomly sampled four-phonon processes, after a fit of force constants to given forces (28 atoms, 250 three-phonon q-points): 6.5 min on 16 vCPUs (AMD EPYC).", "Together these used 20 vCPU-hours."]}}